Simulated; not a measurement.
{"formula": "Ni2BeSi2", "space_group": "P-3m1", "property": "plasma frequency and Fermi velocity", "method": {"name": "r²SCAN", "program": "The DFT code and BoltzTraP2 26.3.1", "known_error": "In our tests on 28 metals, its plasma frequencies missed the measured ones by 13% in the median and were mostly too high, most of all in the magnets Fe and FeSn, at 1.7 and 2.6 times the measured."}, "notes": ["BoltzTraP2 interpolated the bands from 394 irreducible k-points. The sums over the Fermi surface are at 300 K, without spin–orbit coupling. The plasma frequency is Drude's, unscreened. All electrons are taken to have one mean free path λ, which isn't calculated. Correlations that make electrons heavier are left out."], "structure": {"cell": {"a": 3.769, "c": 4.555}, "sites": [["Ni", "2d", "1/3", "2/3", 0.1561], ["Be", "1a", 0, 0, 0], ["Si", "2d", "1/3", "2/3", 0.6531]], "relaxed_in": "r²SCAN", "starting_structure": "a calculated one from the Alexandria database"}, "values": {"plasma_frequency_eV": 5.27, "rms_fermi_velocity_1e5_m_per_s": 7.46, "resistivity_times_mean_free_path_1e-16_ohm_m2": 13.5, "lowest_plasma_frequency_eV": 5.21, "highest_plasma_frequency_eV": 5.38, "resistivity_times_mean_free_path_along_best_axis_1e-16_ohm_m2": 12.6, "resistivity_times_mean_free_path_along_worst_axis_1e-16_ohm_m2": 14.1}, "ground_state": {"method": "r²SCAN", "program": "dft", "energy_above_hull_meV_per_atom": 0, "magnetic_order": "none"}, "notes_on_the_results": {"notes": ["The plasma frequency is 5.21 eV in the ab plane and 5.38 along c, with a root mean square of 5.27. On their own k-mesh, these sums have 0.21 states per eV and atom at the Fermi level.", "The resistivity times λ is 14.1 × 10⁻¹⁶ Ω m² in the ab plane and 12.6 along c, with a harmonic mean of 13.5."]}, "run_times": {"this_property": ["r²SCAN single point with band energies, 3 runs (5 atoms, 972 k-points): from 7 s (bands at 320 k-points) to 15 s (bands at 394 k-points) on 4 vCPUs (Intel Xeon), summing to 32 s.", "BoltzTraP2, band interpolation and Boltzmann transport, 2 runs (5 atoms, 4 bands): 9 s (156 irreducible k-points) and 9 s (394 irreducible k-points) on 4 vCPUs (Intel Xeon).", "Together these used 3.3 vCPU-minutes."]}}